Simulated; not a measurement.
{"material": "amorphous Hf₀.₉Al₀.₁O₁.₉₅ on InAlAs₂", "family": "amorphous insulators on silicon, germanium and other cubic channels", "design": {"channel": "InAlAs2", "host": "Hf", "guest": "Al", "share": 0.1, "nitrogen": 0}, "what": "band alignment of amorphous Hf₀.₉Al₀.₁O₁.₉₅ and InAlAs₂(001), as the mean of 10 stacks", "method": "A stack is periodic, with two abrupt interfaces on InAlAs₂(001), and has no native oxide, interlayer, hydrogen or fixed charge. Both of the channel's faces end in Al and In. The insulator has just enough extra anions to take the electrons of the faces' cut bonds. The channel is an unstrained, ordered cell of eight atoms, and not a random alloy. The insulator was melted and quenched between the faces by the learned potential PET-MAD, with every mass set to 25 u, under restraints that keep the channel whole, its back bonds free of anions, the anions apart and the film unpolarised. Then r²SCAN relaxed it for up to about eight steps at one k-point, with the channel's inner planes held, and lined up the two sides by the potentials at their atoms. The insulator's edges are medians over 6 cells of the glass alone, which PET-MAD quenched and r²SCAN relaxed. They are from PBE0 with 1/ε∞ of exact exchange, in one snapshot of PET-MAD's zero-point and 300 K vibrations. The channel's edges are HSE06's at r²SCAN's lattice, with the valence edge raised as spin–orbit coupling raises r²SCAN's. The code is our DFT code, but for the channel's lattice and spin–orbit shift and the glass's ε∞, which are VASP's. The optical permittivity is from r²SCAN in VASP.", "check_against_measurements": {"summary": "This method failed its check, against internal photoemission from one group on 12 channels and photoemission from seven groups on silicon. Between channels, a change in the insulator's conduction edge over the channel's valence edge was 0.68 eV off (root mean square), where 0.5 was allowed and predicting no change gives 0.70. A change of insulator was 0.69 eV off for electrons, against 0.64, and 0.87 for holes, against 0.92. Without silica, both were about twice as far off as predicting no change. Against internal photoemission, the conduction edges of insulators other than silica lay 0.5 eV too low on silicon, on average, and 0.5 eV too high on germanium. Barriers for holes were 0.7 eV too high on average, and Al₂O₃'s and HfO₂'s on silicon 0.9 to 2.3 eV too high. Nine of the alloy channels weren't compared, SiGe among them. The channel's gap, which the barrier for electrons subtracts, is unchecked, as are the density, the permittivity and the bonds.", "properties": {}}, "caveats": ["The potential feels no long-range field, and it sets where the ions near the interface end up, and so the interface's dipole. Melting eight pairs again in r²SCAN moved their mean barriers by up to 0.7 eV, and the standard errors leave that out.", "A stack has a gap if r²SCAN gives it over 0.3 eV at its one k-point. The others are averaged in, and the mean is unsound if they are the majority.", "By our own rule, a cell is partly crystallised if its cations' strongest Bragg peak is over half a perfect crystal's. Glassy ones have 0.15 to 0.4 of it, and some lie between.", "The hybrid's gaps of these glasses can miss those of real films by about 2 eV either way. Silica's is 9.9 eV against a measured 8.9 (Afanas'ev and Stesmans, 2000)."], "percent_of_stacks_with_a_gap": 100.0, "channel_gap_ev": 1.361, "values": {"electron_barrier_ev": 1.857, "hole_barrier_ev": 2.849, "insulator_gap_ev": 6.067, "density_g_cm3": 8.418, "optical_permittivity": 3.997}, "standard_errors_of_sampling": {"electron_barrier_ev": 0.103, "hole_barrier_ev": 0.08, "insulator_gap_ev": 0.07, "density_g_cm3": 0.111, "optical_permittivity": 0.056}, "standard_deviation_between_stacks_ev": 0.234, "with_the_glass_edges_from": {"r2scan": {"electron_barrier_ev": 1.391, "hole_barrier_ev": 1.922}, "hse06": {"electron_barrier_ev": 1.777, "hole_barrier_ev": 2.63}, "dielectric_dependent_pbe0_at_rest": {"electron_barrier_ev": 2.146, "hole_barrier_ev": 3.046}}, "partly_crystallised_but_counted_with_the_rest": {"stacks": "0 of 10", "cells_of_the_glass": "0 of 6"}, "definitions": "The barrier for holes is the channel's valence edge less the insulator's, and that for electrons is the insulator's conduction edge less the channel's. By our own rule, the glass's valence edge passes over one filled level for every 20 anions, which in oxides usually puts it 0.2 to 0.7 eV under the highest, and with nitrogen can put it further. Its conduction edge passes over up to as many empty levels that are spread over fewer than ten atoms.", "run_times": ["r²SCAN and HSE06 on the channel's crystal in our DFT code (8 atoms): 322 s on 16 vCPUs (Intel Xeon).", "melt, quench and vibrations of the glass with PET-MAD, 6 runs (103 atoms): 2,058 to 2,235 s each on 4 vCPUs (AMD EPYC).", "r²SCAN relaxation of the glass in our DFT code, 6 runs (103 atoms): 117 to 565 s each on 16 vCPUs (AMD EPYC, Intel Xeon).", "levels of the glass in our DFT code, once with HSE06 and twice with dielectric-dependent PBE0, 6 runs (103 atoms): 446 to 1,844 s each on 16 vCPUs (AMD EPYC, Intel Xeon).", "melt and quench of the insulator on the channel with PET-MAD, 10 runs (230 atoms): 615 to 1,079 s each on 16 vCPUs (AMD EPYC, Intel Xeon).", "r²SCAN relaxation of the stack in our DFT code, 10 runs (230 atoms): 261 to 886 s each on 16 vCPUs (AMD EPYC, Intel Xeon)."]}